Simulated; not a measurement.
{"formula": "AgNpH2Cl8", "space_group": "P-1", "property": "band gap", "method": {"name": "HSE06, without phonons or spin–orbit coupling", "program": "dft", "known_error": "We have no test on such magnets, and in our tests on four magnetic dioxides of actinides HSE06 missed the measured gap by 0.3 eV on average."}, "notes": ["Whether the gap is direct is judged in the zone of the magnetic cell, which is twice as large as the crystal's primitive cell and folds its bands.", "Spin–orbit coupling, which is left out, splits a partly filled f shell, and may change this gap markedly.", "The remaining notes are on the crystal's structure and ground state.", "A partly filled 5f shell has several states in r²SCAN, and a calculation can end in one that is up to 0.1 eV per atom above the lowest, with another gap and another ranking of the magnetic orders.", "The ground state's moments on neptunium are the spins alone, without the orbital moments that spin–orbit coupling brings. The real moments on neptunium, and their order, may be quite different, or they may vanish.", "r²SCAN puts the filled 5f levels of neptunium too high and the empty ones too low, so the real gap may be much wider than r²SCAN's, as it was by 1.5 to 2 eV in our tests of three dioxides.", "r²SCAN+rVV10 can choose the wrong magnetic order, or give one to a crystal that really has none."], "caution": "The crystal's structure or ground state is in some doubt; see the notes after the results.", "values": {"band_gap_eV": 1.54, "gap_type": "direct", "least_direct_gap_eV": 1.54, "band_gap_with_spin_orbit_eV": null}, "structure": {"cell": {"a": 6.125, "b": 6.447, "c": 7.331, "alpha": 89.79, "beta": 89.95, "gamma": 87.69}, "sites": [["Ag", "1a", 0, 0, 0], ["Np", "1b", 0, 0, 0.5], ["H", "2i", 0.2677, 0.3579, 0.1752], ["Cl", "2i", 0.2492, 0.8279, 0.2624], ["Cl", "2i", 0.2496, 0.8304, 0.7383], ["Cl", "2i", 0.2376, 0.3089, 0.4947], ["Cl", "2i", 0.265, 0.343, -0.0013]], "relaxed_in": "r²SCAN+rVV10", "starting_structure": "a calculated one from the Alexandria database"}, "ground_state": {"method": "r²SCAN+rVV10", "program": "dft", "energy_above_hull_meV_per_atom": 17, "band_gap_eV": 0.52, "band_gap_with_spin_orbit_eV": 0.5, "magnetic_order": "antiferromagnetic", "kind_of_order_is_decided_in_this_method": false}, "notes_on_the_results": {"notes": ["HSE06 with spin–orbit coupling isn't set up here for magnets. The change that the coupling makes in r²SCAN+rVV10 would leave a gap of 1.52 eV, but what it does to this partly filled shell there needn't hold in HSE06.", "The remaining notes are on the crystal's structure and ground state.", "The magnetic order is undecided, since the lowest states are too close to rank with confidence.", "The gap depends on the order: in r²SCAN+rVV10 and on the same k-points, another state, with a net moment of 2.0 μB per formula unit, has a gap that is 0.07 eV narrower."]}, "run_times": {"this_property": ["HSE06 single point with band energies, 2 runs (24 atoms, 18 k-points, bands at 8 k-points, spin-polarised): 15 to 17 min each on 32 vCPUs (Intel Xeon).", "PBEsol+U single point, 2 runs (24 atoms, 4 k-points, spin-polarised): 19 s to 3.9 min each on 4 vCPUs (Intel Xeon).", "PBEsol+U search for the lowest filling of the orbitals (24 atoms, 4 k-points, spin-polarised, light settings): 3.9 min on 4 vCPUs (Intel Xeon).", "Together these used 17 vCPU-hours."]}}